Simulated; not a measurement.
{"material": "amorphous Ti₀.₈Nb₀.₂O₂.₁ on GaN", "family": "amorphous insulators on GaN and silicon carbide", "design": {"channel": "GaN", "host": "Ti", "guest": "Nb", "share": 0.2, "nitrogen": 0}, "what": "one periodic stack of amorphous Ti₀.₈Nb₀.₂O₂.₁ and GaN(0001), with two interfaces", "formula": "Ga120Nb6Ti24H18N120O72", "method": "Quenched from the melt with the learned potential PET-MAD, and partly relaxed in r²SCAN with the channel's inner planes held. The barriers use this stack's line-up, HSE06 edges for the channel, and dielectric-dependent PBE0 edges for the vibrating glass. The channel is two mirrored halves, whose backs are capped with hydrogen and face each other across a gap.", "check_against_measurements": {"summary": "Barriers for holes were compared with 18 photoemission values from three groups, mostly of simple oxides on GaN. A change of insulator within one group's values was 0.63 eV off, against 1.03 eV for predicting no change, but among the metal oxides alone it was hardly better than predicting no change. Barriers for electrons failed the same check (1.6 eV off, no better than no change), and oxynitrides, the interface's own dipole and the other properties are unchecked.", "properties": {"barrier for holes": {"bar": "missed, with an error in a change of 0.63 eV, where 0.5 was allowed and predicting no change gives 1.03", "least_change_taken_as_resolved": "0.65 eV"}}, "failed": {"barrier for electrons": "an error in a change of 1.63 eV, against a bar of 0.50 and 1.60 for predicting no change"}}, "known_limit": "Against 12 measured cases on GaN and SiC, ten of this method's conduction edges were within about 0.8 eV, as often high as low. MgO's was about 3 eV too low, and that of an oxide of Al and Ti 1.5 eV too high. So a change in the barrier for electrons between insulators was no better than predicting none.", "caveats": ["By our own rule, a cell is partly crystallised if its cations' strongest Bragg peak is over half a perfect crystal's. Glassy ones have 0.15 to 0.4 of it, and some lie between.", "The hybrid's gaps of these glasses can miss those of real films by about 2 eV either way. Silica's is 9.9 eV against a measured 8.9 (Afanas'ev and Stesmans, 2000), and MgO's barriers on GaN are 2.3 eV for holes and 0.1 for electrons, against a measured 1.2 and 2.8 (Supardan and colleagues, 2019)."], "against_photoemission": "This very pair wasn't compared. In the check's TiO₂ on GaN, the insulator's conduction edge over the channel's valence edge is 0.53 eV above one group's measured value, and the barrier for holes is 0.34 eV above one group's measured value. This design may miss by another amount.", "quench_ps": 13.8, "partly_crystallised": false, "strongest_bragg_peak_of_the_cations": 0.232, "barriers_ev": {"electrons": 0.674, "holes": 0.842}, "r2scan_gap_at_one_k_point_ev": 2.294, "largest_force_left_ev_angstrom": 0.091, "structure_from_learned_potential": {"lattice_angstrom": [[9.567, 5.524, 0.0], [-9.567, 5.524, 0.0], [0.0, 0.0, 43.689]], "sites_fractional": [["Ga", 0.9965, 0.4966, 0.6403], ["Ga", 0.1629, 0.8311, 0.6424], ["Ga", 0.9976, 0.998, 0.6427], ["Ga", 0.1669, 0.3312, 0.6392], ["Ga", 0.3251, 0.6605, 0.6406], ["Ga", 0.3357, 0.1622, 0.6433], ["Ga", 0.4956, 0.4957, 0.6438], ["Ga", 0.6584, 0.8255, 0.6434], ["Ga", 0.494, 0.9919, 0.6405], ["Ga", 0.6676, 0.334, 0.6408], ["Ga", 0.8257, 0.6656, 0.6437], ["Ga", 0.832, 0.1644, 0.6425], ["N", 0.1622, 0.666, 0.6267], ["N", 0.3292, 0.9952, 0.6268], ["N", 0.1688, 0.1623, 0.6275], ["N", 0.3327, 0.4978, 0.6268], ["N", 0.495, 0.8265, 0.6268], ["N", 0.4988, 0.3317, 0.6281], ["N", 0.6596, 0.6617, 0.6275], ["N", 0.8266, 0.9934, 0.6285], ["N", 0.664, 0.163, 0.6282], ["N", 0.8324, 0.5033, 0.6271], ["N", 0.9947, 0.8304, 0.6287], ["N", 0.9978, 0.3294, 0.6262], ["Ga", 0.1664, 0.6672, 0.5824], ["Ga", 0.3325, 0.9994, 0.5826], ["Ga", 0.1673, 0.1654, 0.5829], ["Ga", 0.3343, 0.5002, 0.5824], ["Ga", 0.5, 0.8323, 0.5826], ["Ga", 0.4995, 0.3334, 0.5832], ["Ga", 0.6657, 0.666, 0.5832], ["Ga", 0.8321, 0.9986, 0.5835], ["Ga", 0.6667, 0.1662, 0.583], ["Ga", 0.8335, 0.5014, 0.5827], ["Ga", 0.999, 0.8326, 0.5835], ["Ga", 0.9995, 0.3327, 0.5822], ["N", 0.0, 0.5, 0.5681], ["N", 0.1667, 0.8333, 0.5681], ["N", 0.0, 0.0, 0.5681], ["N", 0.1667, 0.3333, 0.5681], ["N", 0.3333, 0.6667, 0.5681], ["N", 0.3333, 0.1667, 0.5681], ["N", 0.5, 0.5, 0.5681], ["N", 0.6667, 0.8333, 0.5681], ["N", 0.5, 0.0, 0.5681], ["N", 0.6667, 0.3333, 0.5681], ["N", 0.8333, 0.6667, 0.5681], ["N", 0.8333, 0.1667, 0.5681], ["Ga", 0.0, 0.5, 0.5233], ["Ga", 0.1667, 0.8333, 0.5233], ["Ga", 0.0, 0.0, 0.5233], ["Ga", 0.1667, 0.3333, 0.5233], ["Ga", 0.3333, 0.6667, 0.5233], ["Ga", 0.3333, 0.1667, 0.5233], ["Ga", 0.5, 0.5, 0.5233], ["Ga", 0.6667, 0.8333, 0.5233], ["Ga", 0.5, 0.0, 0.5233], ["Ga", 0.6667, 0.3333, 0.5233], ["Ga", 0.8333, 0.6667, 0.5233], ["Ga", 0.8333, 0.1667, 0.5233], ["N", 0.1667, 0.6667, 0.5087], ["N", 0.3333, 1.0, 0.5087], ["N", 0.1667, 0.1667, 0.5087], ["N", 0.3333, 0.5, 0.5087], ["N", 0.5, 0.8333, 0.5087], ["N", 0.5, 0.3333, 0.5087], ["N", 0.6667, 0.6667, 0.5087], ["N", 0.8333, 1.0, 0.5087], ["N", 0.6667, 0.1667, 0.5087], ["N", 0.8333, 0.5, 0.5087], ["N", 0.0, 0.8333, 0.5087], ["N", 1.0, 0.3333, 0.5087], ["Ga", 0.1667, 0.6667, 0.4639], ["Ga", 0.3333, 1.0, 0.4639], ["Ga", 0.1667, 0.1667, 0.4639], ["Ga", 0.3333, 0.5, 0.4639], ["Ga", 0.5, 0.8333, 0.4639], ["Ga", 0.5, 0.3333, 0.4639], ["Ga", 0.6667, 0.6667, 0.4639], ["Ga", 0.8333, 1.0, 0.4639], ["Ga", 0.6667, 0.1667, 0.4639], ["Ga", 0.8333, 0.5, 0.4639], ["Ga", 0.0, 0.8333, 0.4639], ["Ga", 1.0, 0.3333, 0.4639], ["N", 0.0, 0.5, 0.4492], ["N", 0.1667, 0.8333, 0.4492], ["N", 0.0, 0.0, 0.4492], ["N", 0.1667, 0.3333, 0.4492], ["N", 0.3333, 0.6667, 0.4492], ["N", 0.3333, 0.1667, 0.4492], ["N", 0.5, 0.5, 0.4492], ["N", 0.6667, 0.8333, 0.4492], ["N", 0.5, 0.0, 0.4492], ["N", 0.6667, 0.3333, 0.4492], ["N", 0.8333, 0.6667, 0.4492], ["N", 0.8333, 0.1667, 0.4492], ["Ga", 0.0, 0.5, 0.4044], ["Ga", 0.1667, 0.8333, 0.4044], ["Ga", 0.0, 0.0, 0.4044], ["Ga", 0.1667, 0.3333, 0.4044], ["Ga", 0.3333, 0.6667, 0.4044], ["Ga", 0.3333, 0.1667, 0.4044], ["Ga", 0.5, 0.5, 0.4044], ["Ga", 0.6667, 0.8333, 0.4044], ["Ga", 0.5, 0.0, 0.4044], ["Ga", 0.6667, 0.3333, 0.4044], ["Ga", 0.8333, 0.6667, 0.4044], ["Ga", 0.8333, 0.1667, 0.4044], ["N", 0.1667, 0.6667, 0.3898], ["N", 0.3333, 1.0, 0.3898], ["N", 0.1667, 0.1667, 0.3898], ["N", 0.3333, 0.5, 0.3898], ["N", 0.5, 0.8333, 0.3898], ["N", 0.5, 0.3333, 0.3898], ["N", 0.6667, 0.6667, 0.3898], ["N", 0.8333, 1.0, 0.3898], ["N", 0.6667, 0.1667, 0.3898], ["N", 0.8333, 0.5, 0.3898], ["N", 0.0, 0.8333, 0.3898], ["N", 1.0, 0.3333, 0.3898], ["H", 0.3333, 1.0, 0.3664], ["H", 0.1667, 0.1667, 0.3664], ["H", 0.3333, 0.5, 0.3664], ["H", 0.5, 0.8333, 0.3664], ["H", 0.6667, 0.6667, 0.3664], ["H", 0.6667, 0.1667, 0.3664], ["H", 0.8333, 0.5, 0.3664], ["H", 0.0, 0.8333, 0.3664], ["H", 1.0, 0.3333, 0.3664], ["Ga", 0.0028, 0.5048, 0.0033], ["Ga", 0.1639, 0.8375, 0.9997], ["Ga", 0.0007, 0.0046, 0.0001], ["Ga", 0.1624, 0.3356, 0.0022], ["Ga", 0.3367, 0.6787, 0.9992], ["Ga", 0.3273, 0.1708, 0.9972], ["Ga", 0.4909, 0.4996, 0.9973], ["Ga", 0.671, 0.8408, 0.998], ["Ga", 0.4988, 0.0014, 0.0069], ["Ga", 0.6685, 0.3407, 0.9989], ["Ga", 0.8341, 0.6708, 0.0008], ["Ga", 0.8362, 0.173, 0.0018], ["N", 0.1705, 0.6757, 0.0149], ["N", 0.3336, 0.0063, 0.0139], ["N", 0.1658, 0.1692, 0.0157], ["N", 0.3307, 0.5084, 0.0143], ["N", 0.5071, 0.8392, 0.016], ["N", 0.4975, 0.3353, 0.0126], ["N", 0.6619, 0.6679, 0.0121], ["N", 0.8334, 0.0034, 0.0147], ["N", 0.6649, 0.1715, 0.0142], ["N", 0.8329, 0.5034, 0.016], ["N", 0.9986, 0.8369, 0.0155], ["N", 0.9998, 0.3387, 0.0173], ["Ga", 0.1679, 0.6684, 0.0595], ["Ga", 0.3317, 0.0012, 0.0596], ["Ga", 0.1666, 0.1664, 0.0596], ["Ga", 0.3334, 0.5014, 0.059], ["Ga", 0.5013, 0.8326, 0.0604], ["Ga", 0.4993, 0.3335, 0.0581], ["Ga", 0.6655, 0.6664, 0.0582], ["Ga", 0.8334, 0.9997, 0.0592], ["Ga", 0.6679, 0.169, 0.0599], ["Ga", 0.8331, 0.5004, 0.0599], ["Ga", 0.9997, 0.8337, 0.0595], ["Ga", 0.0006, 0.3341, 0.0607], ["N", 0.0, 0.5, 0.0741], ["N", 0.1667, 0.8333, 0.0741], ["N", 0.0, 0.0, 0.0741], ["N", 0.1667, 0.3333, 0.0741], ["N", 0.3333, 0.6667, 0.0741], ["N", 0.3333, 0.1667, 0.0741], ["N", 0.5, 0.5, 0.0741], ["N", 0.6667, 0.8333, 0.0741], ["N", 0.5, 0.0, 0.0741], ["N", 0.6667, 0.3333, 0.0741], ["N", 0.8333, 0.6667, 0.0741], ["N", 0.8333, 0.1667, 0.0741], ["Ga", 0.0, 0.5, 0.1189], ["Ga", 0.1667, 0.8333, 0.1189], ["Ga", 0.0, 0.0, 0.1189], ["Ga", 0.1667, 0.3333, 0.1189], ["Ga", 0.3333, 0.6667, 0.1189], ["Ga", 0.3333, 0.1667, 0.1189], ["Ga", 0.5, 0.5, 0.1189], ["Ga", 0.6667, 0.8333, 0.1189], ["Ga", 0.5, 0.0, 0.1189], ["Ga", 0.6667, 0.3333, 0.1189], ["Ga", 0.8333, 0.6667, 0.1189], ["Ga", 0.8333, 0.1667, 0.1189], ["N", 0.1667, 0.6667, 0.1335], ["N", 0.3333, 1.0, 0.1335], ["N", 0.1667, 0.1667, 0.1335], ["N", 0.3333, 0.5, 0.1335], ["N", 0.5, 0.8333, 0.1335], ["N", 0.5, 0.3333, 0.1335], ["N", 0.6667, 0.6667, 0.1335], ["N", 0.8333, 1.0, 0.1335], ["N", 0.6667, 0.1667, 0.1335], ["N", 0.8333, 0.5, 0.1335], ["N", 0.0, 0.8333, 0.1335], ["N", 1.0, 0.3333, 0.1335], ["Ga", 0.1667, 0.6667, 0.1783], ["Ga", 0.3333, 1.0, 0.1783], ["Ga", 0.1667, 0.1667, 0.1783], ["Ga", 0.3333, 0.5, 0.1783], ["Ga", 0.5, 0.8333, 0.1783], ["Ga", 0.5, 0.3333, 0.1783], ["Ga", 0.6667, 0.6667, 0.1783], ["Ga", 0.8333, 1.0, 0.1783], ["Ga", 0.6667, 0.1667, 0.1783], ["Ga", 0.8333, 0.5, 0.1783], ["Ga", 0.0, 0.8333, 0.1783], ["Ga", 1.0, 0.3333, 0.1783], ["N", 0.0, 0.5, 0.193], ["N", 0.1667, 0.8333, 0.193], ["N", 0.0, 0.0, 0.193], ["N", 0.1667, 0.3333, 0.193], ["N", 0.3333, 0.6667, 0.193], ["N", 0.3333, 0.1667, 0.193], ["N", 0.5, 0.5, 0.193], ["N", 0.6667, 0.8333, 0.193], ["N", 0.5, 0.0, 0.193], ["N", 0.6667, 0.3333, 0.193], ["N", 0.8333, 0.6667, 0.193], ["N", 0.8333, 0.1667, 0.193], ["Ga", 0.0, 0.5, 0.2378], ["Ga", 0.1667, 0.8333, 0.2378], ["Ga", 0.0, 0.0, 0.2378], ["Ga", 0.1667, 0.3333, 0.2378], ["Ga", 0.3333, 0.6667, 0.2378], ["Ga", 0.3333, 0.1667, 0.2378], ["Ga", 0.5, 0.5, 0.2378], ["Ga", 0.6667, 0.8333, 0.2378], ["Ga", 0.5, 0.0, 0.2378], ["Ga", 0.6667, 0.3333, 0.2378], ["Ga", 0.8333, 0.6667, 0.2378], ["Ga", 0.8333, 0.1667, 0.2378], ["N", 0.1667, 0.6667, 0.2524], ["N", 0.3333, 1.0, 0.2524], ["N", 0.1667, 0.1667, 0.2524], ["N", 0.3333, 0.5, 0.2524], ["N", 0.5, 0.8333, 0.2524], ["N", 0.5, 0.3333, 0.2524], ["N", 0.6667, 0.6667, 0.2524], ["N", 0.8333, 1.0, 0.2524], ["N", 0.6667, 0.1667, 0.2524], ["N", 0.8333, 0.5, 0.2524], ["N", 0.0, 0.8333, 0.2524], ["N", 1.0, 0.3333, 0.2524], ["H", 0.3333, 1.0, 0.2758], ["H", 0.1667, 0.1667, 0.2758], ["H", 0.3333, 0.5, 0.2758], ["H", 0.5, 0.8333, 0.2758], ["H", 0.6667, 0.6667, 0.2758], ["H", 0.6667, 0.1667, 0.2758], ["H", 0.8333, 0.5, 0.2758], ["H", 0.0, 0.8333, 0.2758], ["H", 1.0, 0.3333, 0.2758], ["O", 0.9733, 0.8687, 0.8499], ["Ti", 0.3116, 0.4316, 0.7141], ["O", 0.5845, 0.2117, 0.7319], ["O", 0.1901, 0.8993, 0.8987], ["O", 0.2987, 0.6412, 0.6828], ["O", 0.8548, 0.2064, 0.9617], ["Ti", 0.4593, 0.7765, 0.7079], ["Ti", 0.1388, 0.8241, 0.7244], ["O", 0.8675, 0.1771, 0.6841], ["O", 0.2829, 0.1671, 0.9558], ["O", 0.1122, 0.7153, 0.8505], ["O", 0.4307, 0.4168, 0.8969], ["O", 0.1805, 0.3237, 0.6815], ["O", 0.2425, 0.5336, 0.8259], ["O", 0.6345, 0.3268, 0.794], ["O", 0.3233, 0.9828, 0.741], ["O", 0.9179, 0.1118, 0.9125], ["Ti", 0.9802, 0.2798, 0.9315], ["O", 0.2354, 0.7543, 0.7908], ["Ti", 0.9125, 0.2392, 0.7679], ["O", 0.0075, 0.4883, 0.6815], ["Nb", 0.1471, 0.1092, 0.7626], ["O", 0.0056, 0.429, 0.8526], ["O", 0.2354, 0.1614, 0.901], ["O", 0.1618, 0.369, 0.9085], ["O", 0.5113, 0.8139, 0.7884], ["O", 0.4763, 0.9545, 0.6822], ["Ti", 0.4652, 0.1931, 0.8082], ["O", 0.9103, 0.599, 0.8983], ["O", 0.541, 0.9988, 0.9141], ["O", 0.1597, 0.8429, 0.6846], ["O", 0.4434, 0.6176, 0.7278], ["Nb", 0.2865, 0.3345, 0.9304], ["O", 0.5282, 0.9211, 0.7362], ["O", 0.4836, 0.0299, 0.7945], ["O", 0.4626, 0.5376, 0.7884], ["O", 0.0159, 0.6422, 0.7293], ["Nb", 0.1258, 0.6171, 0.8186], ["O", 0.8883, 0.3683, 0.9129], ["O", 0.0433, 0.3199, 0.797], ["O", 0.52, 0.6289, 0.8468], ["Ti", 0.0125, 0.178, 0.7009], ["Ti", 0.1478, 0.9855, 0.9321], ["O", 0.0088, 0.0319, 0.6842], ["Ti", 0.6276, 0.7089, 0.7859], ["Ti", 0.6448, 0.641, 0.7107], ["O", 0.4817, 0.4857, 0.6868], ["Ti", 0.8545, 0.4057, 0.8728], ["O", 0.6105, 0.787, 0.6853], ["O", 0.7248, 0.8747, 0.8193], ["O", 0.0138, 0.5238, 0.9612], ["O", 0.3056, 0.1515, 0.7871], ["Ti", 0.0304, 0.7886, 0.8798], ["O", 0.9898, 0.9919, 0.9582], ["Nb", 0.7369, 0.3831, 0.7228], ["O", 0.2361, 0.3101, 0.8451], ["O", 0.9479, 0.5398, 0.7997], ["O", 0.524, 0.2338, 0.8968], ["O", 0.4661, 0.3512, 0.8334], ["O", 0.3829, 0.7675, 0.9612], ["O", 0.4234, 0.4647, 0.9577], ["O", 0.5542, 0.9412, 0.8511], ["O", 0.1694, 0.8811, 0.9594], ["O", 0.079, 0.9445, 0.7425], ["O", 0.134, 0.3118, 0.9611], ["O", 0.7681, 0.4786, 0.8492], ["O", 0.024, 0.0459, 0.7963], ["Ti", 0.5703, 0.7883, 0.8683], ["O", 0.6783, 0.8648, 0.9547], ["O", 0.7268, 0.2186, 0.8658], ["O", 0.3836, 0.1496, 0.6836], ["O", 0.2747, 0.7474, 0.7306], ["O", 0.9486, 0.133, 0.8481], ["Ti", 0.9149, 0.9714, 0.83], ["O", 0.741, 0.645, 0.801], ["Ti", 0.5122, 0.8375, 0.9317], ["Ti", 0.8504, 0.9386, 0.9259], ["O", 0.9643, 0.8747, 0.9102], ["O", 0.4434, 0.7232, 0.8988], ["O", 0.7134, 0.3594, 0.6817], ["O", 0.2632, 0.2729, 0.7363], ["O", 0.4279, 0.1121, 0.8478], ["Ti", 0.3901, 0.4831, 0.826], ["O", 0.6796, 0.5069, 0.7337], ["O", 0.7183, 0.8551, 0.8929], ["O", 0.7646, 0.1147, 0.7895], ["O", 0.6941, 0.7483, 0.748], ["Ti", 0.6145, 0.9736, 0.8095], ["O", 0.853, 0.6634, 0.9591], ["O", 0.9859, 0.1475, 0.7441], ["O", 0.7833, 0.6769, 0.6846], ["Nb", 0.3947, 0.2611, 0.8742], ["Ti", 0.391, 0.8758, 0.7652], ["Ti", 0.077, 0.313, 0.8382], ["O", 0.7023, 0.3771, 0.9574], ["Ti", 0.5546, 0.0986, 0.8784], ["O", 0.87, 0.3514, 0.7451], ["Ti", 0.7671, 0.5003, 0.8088], ["Ti", 0.1284, 0.5704, 0.7114], ["O", 0.1577, 0.4418, 0.7301], ["Ti", 0.4475, 0.07, 0.709], ["Nb", 0.8667, 0.5195, 0.9398]]}, "structure_after_r2scan": {"lattice_angstrom": [[9.567, 5.524, 0.0], [-9.567, 5.524, 0.0], [0.0, 0.0, 43.689]], "sites_fractional": [["Ga", 0.9979, 0.4959, 0.6414], ["Ga", 0.1653, 0.8306, 0.6426], ["Ga", 0.9995, 0.9974, 0.6424], ["Ga", 0.1682, 0.3301, 0.6398], ["Ga", 0.3269, 0.6593, 0.6411], ["Ga", 0.3375, 0.1615, 0.6435], ["Ga", 0.498, 0.4952, 0.6432], ["Ga", 0.6606, 0.8245, 0.6432], ["Ga", 0.4964, 0.9909, 0.641], ["Ga", 0.6692, 0.3322, 0.6405], ["Ga", 0.8281, 0.6646, 0.6432], ["Ga", 0.8338, 0.1635, 0.6426], ["N", 0.1638, 0.6647, 0.6271], ["N", 0.3318, 0.9948, 0.6271], ["N", 0.1705, 0.1621, 0.6276], ["N", 0.3339, 0.4968, 0.627], ["N", 0.4963, 0.8253, 0.627], ["N", 0.5006, 0.3305, 0.628], ["N", 0.6619, 0.6611, 0.6272], ["N", 0.8287, 0.993, 0.6285], ["N", 0.6656, 0.1612, 0.6281], ["N", 0.8342, 0.5018, 0.6272], ["N", 0.9976, 0.83, 0.6287], ["N", 0.9997, 0.3295, 0.6267], ["Ga", 0.1664, 0.6669, 0.5828], ["Ga", 0.3329, 0.9995, 0.5828], ["Ga", 0.1676, 0.1657, 0.583], ["Ga", 0.3342, 0.5, 0.5826], ["Ga", 0.4999, 0.8322, 0.5827], ["Ga", 0.4996, 0.3332, 0.5832], ["Ga", 0.6659, 0.666, 0.5831], ["Ga", 0.8323, 0.9987, 0.5835], ["Ga", 0.6668, 0.1658, 0.583], ["Ga", 0.8339, 0.5013, 0.5828], ["Ga", 0.9995, 0.8327, 0.5835], ["Ga", 0.9998, 0.3329, 0.5825], ["N", 0.0, 0.5, 0.5681], ["N", 0.1667, 0.8333, 0.5681], ["N", 0.0, 0.0, 0.5681], ["N", 0.1667, 0.3333, 0.5681], ["N", 0.3333, 0.6667, 0.5681], ["N", 0.3333, 0.1667, 0.5681], ["N", 0.5, 0.5, 0.5681], ["N", 0.6667, 0.8333, 0.5681], ["N", 0.5, 0.0, 0.5681], ["N", 0.6667, 0.3333, 0.5681], ["N", 0.8333, 0.6667, 0.5681], ["N", 0.8333, 0.1667, 0.5681], ["Ga", 0.0, 0.5, 0.5233], ["Ga", 0.1667, 0.8333, 0.5233], ["Ga", 0.0, 0.0, 0.5233], ["Ga", 0.1667, 0.3333, 0.5233], ["Ga", 0.3333, 0.6667, 0.5233], ["Ga", 0.3333, 0.1667, 0.5233], ["Ga", 0.5, 0.5, 0.5233], ["Ga", 0.6667, 0.8333, 0.5233], ["Ga", 0.5, 0.0, 0.5233], ["Ga", 0.6667, 0.3333, 0.5233], ["Ga", 0.8333, 0.6667, 0.5233], ["Ga", 0.8333, 0.1667, 0.5233], ["N", 0.1667, 0.6667, 0.5087], ["N", 0.3333, 1.0, 0.5087], ["N", 0.1667, 0.1667, 0.5087], ["N", 0.3333, 0.5, 0.5087], ["N", 0.5, 0.8333, 0.5087], ["N", 0.5, 0.3333, 0.5087], ["N", 0.6667, 0.6667, 0.5087], ["N", 0.8333, 1.0, 0.5087], ["N", 0.6667, 0.1667, 0.5087], ["N", 0.8333, 0.5, 0.5087], ["N", 0.0, 0.8333, 0.5087], ["N", 1.0, 0.3333, 0.5087], ["Ga", 0.1667, 0.6667, 0.4639], ["Ga", 0.3333, 1.0, 0.4639], ["Ga", 0.1667, 0.1667, 0.4639], ["Ga", 0.3333, 0.5, 0.4639], ["Ga", 0.5, 0.8333, 0.4639], ["Ga", 0.5, 0.3333, 0.4639], ["Ga", 0.6667, 0.6667, 0.4639], ["Ga", 0.8333, 1.0, 0.4639], ["Ga", 0.6667, 0.1667, 0.4639], ["Ga", 0.8333, 0.5, 0.4639], ["Ga", 0.0, 0.8333, 0.4639], ["Ga", 1.0, 0.3333, 0.4639], ["N", 0.0, 0.5, 0.4492], ["N", 0.1667, 0.8333, 0.4492], ["N", 0.0, 0.0, 0.4492], ["N", 0.1667, 0.3333, 0.4492], ["N", 0.3333, 0.6667, 0.4492], ["N", 0.3333, 0.1667, 0.4492], ["N", 0.5, 0.5, 0.4492], ["N", 0.6667, 0.8333, 0.4492], ["N", 0.5, 0.0, 0.4492], ["N", 0.6667, 0.3333, 0.4492], ["N", 0.8333, 0.6667, 0.4492], ["N", 0.8333, 0.1667, 0.4492], ["Ga", 0.0, 0.5, 0.4044], ["Ga", 0.1667, 0.8333, 0.4044], ["Ga", 0.0, 0.0, 0.4044], ["Ga", 0.1667, 0.3333, 0.4044], ["Ga", 0.3333, 0.6667, 0.4044], ["Ga", 0.3333, 0.1667, 0.4044], ["Ga", 0.5, 0.5, 0.4044], ["Ga", 0.6667, 0.8333, 0.4044], ["Ga", 0.5, 0.0, 0.4044], ["Ga", 0.6667, 0.3333, 0.4044], ["Ga", 0.8333, 0.6667, 0.4044], ["Ga", 0.8333, 0.1667, 0.4044], ["N", 0.1667, 0.6667, 0.3898], ["N", 0.3333, 1.0, 0.3898], ["N", 0.1667, 0.1667, 0.3898], ["N", 0.3333, 0.5, 0.3898], ["N", 0.5, 0.8333, 0.3898], ["N", 0.5, 0.3333, 0.3898], ["N", 0.6667, 0.6667, 0.3898], ["N", 0.8333, 1.0, 0.3898], ["N", 0.6667, 0.1667, 0.3898], ["N", 0.8333, 0.5, 0.3898], ["N", 0.0, 0.8333, 0.3898], ["N", 1.0, 0.3333, 0.3898], ["H", 0.3333, 1.0, 0.3664], ["H", 0.1667, 0.1667, 0.3664], ["H", 0.3333, 0.5, 0.3664], ["H", 0.5, 0.8333, 0.3664], ["H", 0.6667, 0.6667, 0.3664], ["H", 0.6667, 0.1667, 0.3664], ["H", 0.8333, 0.5, 0.3664], ["H", 0.0, 0.8333, 0.3664], ["H", 1.0, 0.3333, 0.3664], ["Ga", 0.0055, 0.5057, 0.0034], ["Ga", 0.1659, 0.8371, 0.9997], ["Ga", 0.002, 0.0036, 0.0002], ["Ga", 0.1639, 0.3349, 0.0013], ["Ga", 0.3394, 0.6763, 0.9983], ["Ga", 0.3289, 0.1703, 0.9971], ["Ga", 0.4922, 0.4985, 0.9968], ["Ga", 0.6722, 0.8399, 0.9986], ["Ga", 0.5011, 0.0027, 0.0068], ["Ga", 0.6709, 0.3403, 0.9984], ["Ga", 0.8351, 0.6698, 0.0004], ["Ga", 0.8384, 0.1721, 0.0014], ["N", 0.1745, 0.6762, 0.0147], ["N", 0.335, 0.0065, 0.0139], ["N", 0.1673, 0.169, 0.0154], ["N", 0.3321, 0.5062, 0.014], ["N", 0.5073, 0.8392, 0.0156], ["N", 0.4997, 0.3347, 0.0123], ["N", 0.663, 0.6664, 0.0123], ["N", 0.8356, 0.0032, 0.015], ["N", 0.6681, 0.1719, 0.0141], ["N", 0.8349, 0.5033, 0.0159], ["N", 0.0001, 0.8359, 0.0153], ["N", 0.0019, 0.3386, 0.0168], ["Ga", 0.1687, 0.6685, 0.0593], ["Ga", 0.3319, 0.0013, 0.0595], ["Ga", 0.1666, 0.1667, 0.0594], ["Ga", 0.3333, 0.501, 0.0587], ["Ga", 0.5011, 0.8324, 0.0601], ["Ga", 0.4996, 0.3335, 0.0579], ["Ga", 0.6656, 0.666, 0.0581], ["Ga", 0.8338, 0.9999, 0.0593], ["Ga", 0.6684, 0.1692, 0.0597], ["Ga", 0.8332, 0.5005, 0.0598], ["Ga", 0.9997, 0.8335, 0.0594], ["Ga", 0.0009, 0.3341, 0.0604], ["N", 0.0, 0.5, 0.0741], ["N", 0.1667, 0.8333, 0.0741], ["N", 0.0, 0.0, 0.0741], ["N", 0.1667, 0.3333, 0.0741], ["N", 0.3333, 0.6667, 0.0741], ["N", 0.3333, 0.1667, 0.0741], ["N", 0.5, 0.5, 0.0741], ["N", 0.6667, 0.8333, 0.0741], ["N", 0.5, 0.0, 0.0741], ["N", 0.6667, 0.3333, 0.0741], ["N", 0.8333, 0.6667, 0.0741], ["N", 0.8333, 0.1667, 0.0741], ["Ga", 0.0, 0.5, 0.1189], ["Ga", 0.1667, 0.8333, 0.1189], ["Ga", 0.0, 0.0, 0.1189], ["Ga", 0.1667, 0.3333, 0.1189], ["Ga", 0.3333, 0.6667, 0.1189], ["Ga", 0.3333, 0.1667, 0.1189], ["Ga", 0.5, 0.5, 0.1189], ["Ga", 0.6667, 0.8333, 0.1189], ["Ga", 0.5, 0.0, 0.1189], ["Ga", 0.6667, 0.3333, 0.1189], ["Ga", 0.8333, 0.6667, 0.1189], ["Ga", 0.8333, 0.1667, 0.1189], ["N", 0.1667, 0.6667, 0.1335], ["N", 0.3333, 1.0, 0.1335], ["N", 0.1667, 0.1667, 0.1335], ["N", 0.3333, 0.5, 0.1335], ["N", 0.5, 0.8333, 0.1335], ["N", 0.5, 0.3333, 0.1335], ["N", 0.6667, 0.6667, 0.1335], ["N", 0.8333, 1.0, 0.1335], ["N", 0.6667, 0.1667, 0.1335], ["N", 0.8333, 0.5, 0.1335], ["N", 0.0, 0.8333, 0.1335], ["N", 1.0, 0.3333, 0.1335], ["Ga", 0.1667, 0.6667, 0.1783], ["Ga", 0.3333, 1.0, 0.1783], ["Ga", 0.1667, 0.1667, 0.1783], ["Ga", 0.3333, 0.5, 0.1783], ["Ga", 0.5, 0.8333, 0.1783], ["Ga", 0.5, 0.3333, 0.1783], ["Ga", 0.6667, 0.6667, 0.1783], ["Ga", 0.8333, 1.0, 0.1783], ["Ga", 0.6667, 0.1667, 0.1783], ["Ga", 0.8333, 0.5, 0.1783], ["Ga", 0.0, 0.8333, 0.1783], ["Ga", 1.0, 0.3333, 0.1783], ["N", 0.0, 0.5, 0.193], ["N", 0.1667, 0.8333, 0.193], ["N", 0.0, 0.0, 0.193], ["N", 0.1667, 0.3333, 0.193], ["N", 0.3333, 0.6667, 0.193], ["N", 0.3333, 0.1667, 0.193], ["N", 0.5, 0.5, 0.193], ["N", 0.6667, 0.8333, 0.193], ["N", 0.5, 0.0, 0.193], ["N", 0.6667, 0.3333, 0.193], ["N", 0.8333, 0.6667, 0.193], ["N", 0.8333, 0.1667, 0.193], ["Ga", 0.0, 0.5, 0.2378], ["Ga", 0.1667, 0.8333, 0.2378], ["Ga", 0.0, 0.0, 0.2378], ["Ga", 0.1667, 0.3333, 0.2378], ["Ga", 0.3333, 0.6667, 0.2378], ["Ga", 0.3333, 0.1667, 0.2378], ["Ga", 0.5, 0.5, 0.2378], ["Ga", 0.6667, 0.8333, 0.2378], ["Ga", 0.5, 0.0, 0.2378], ["Ga", 0.6667, 0.3333, 0.2378], ["Ga", 0.8333, 0.6667, 0.2378], ["Ga", 0.8333, 0.1667, 0.2378], ["N", 0.1667, 0.6667, 0.2524], ["N", 0.3333, 1.0, 0.2524], ["N", 0.1667, 0.1667, 0.2524], ["N", 0.3333, 0.5, 0.2524], ["N", 0.5, 0.8333, 0.2524], ["N", 0.5, 0.3333, 0.2524], ["N", 0.6667, 0.6667, 0.2524], ["N", 0.8333, 1.0, 0.2524], ["N", 0.6667, 0.1667, 0.2524], ["N", 0.8333, 0.5, 0.2524], ["N", 0.0, 0.8333, 0.2524], ["N", 1.0, 0.3333, 0.2524], ["H", 0.3333, 1.0, 0.2758], ["H", 0.1667, 0.1667, 0.2758], ["H", 0.3333, 0.5, 0.2758], ["H", 0.5, 0.8333, 0.2758], ["H", 0.6667, 0.6667, 0.2758], ["H", 0.6667, 0.1667, 0.2758], ["H", 0.8333, 0.5, 0.2758], ["H", 0.0, 0.8333, 0.2758], ["H", 1.0, 0.3333, 0.2758], ["O", 0.9878, 0.8648, 0.8491], ["Ti", 0.3191, 0.436, 0.7138], ["O", 0.5966, 0.2052, 0.7324], ["O", 0.1945, 0.8951, 0.8986], ["O", 0.3035, 0.6371, 0.6834], ["O", 0.8601, 0.1963, 0.961], ["Ti", 0.4689, 0.7755, 0.7082], ["Ti", 0.154, 0.8295, 0.7251], ["O", 0.8709, 0.1755, 0.6842], ["O", 0.2858, 0.1627, 0.9554], ["O", 0.1222, 0.7064, 0.8515], ["O", 0.4372, 0.4015, 0.8963], ["O", 0.1804, 0.3209, 0.6821], ["O", 0.2637, 0.5301, 0.8297], ["O", 0.6546, 0.3251, 0.7939], ["O", 0.3381, 0.9819, 0.7419], ["O", 0.9175, 0.0986, 0.9117], ["Ti", 0.9843, 0.2689, 0.9305], ["O", 0.2551, 0.746, 0.7927], ["Ti", 0.9335, 0.247, 0.769], ["O", 0.0092, 0.4925, 0.6828], ["Nb", 0.1694, 0.1184, 0.7622], ["O", 0.015, 0.4189, 0.8529], ["O", 0.2329, 0.1511, 0.9007], ["O", 0.1648, 0.3551, 0.9067], ["O", 0.5284, 0.8109, 0.7892], ["O", 0.4844, 0.9572, 0.683], ["Ti", 0.4841, 0.1933, 0.8082], ["O", 0.9167, 0.5924, 0.8983], ["O", 0.5459, 0.9813, 0.9143], ["O", 0.171, 0.8413, 0.6851], ["O", 0.4537, 0.616, 0.7281], ["Nb", 0.2925, 0.3276, 0.9298], ["O", 0.543, 0.9124, 0.7373], ["O", 0.5022, 0.0277, 0.7944], ["O", 0.4781, 0.5333, 0.7894], ["O", 0.0308, 0.6489, 0.7316], ["Nb", 0.1431, 0.609, 0.8204], ["O", 0.8988, 0.3652, 0.9134], ["O", 0.0669, 0.3254, 0.7983], ["O", 0.5467, 0.6269, 0.8465], ["Ti", 0.0147, 0.1735, 0.701], ["Ti", 0.149, 0.9789, 0.932], ["O", 0.0125, 0.0289, 0.684], ["Ti", 0.6456, 0.7054, 0.786], ["Ti", 0.652, 0.6336, 0.7105], ["O", 0.4867, 0.4857, 0.686], ["Ti", 0.8655, 0.4016, 0.8731], ["O", 0.6161, 0.7847, 0.6848], ["O", 0.7495, 0.8756, 0.8163], ["O", 0.0189, 0.5267, 0.9615], ["O", 0.3295, 0.1562, 0.7859], ["Ti", 0.0365, 0.7811, 0.8798], ["O", 0.9952, 0.9882, 0.9583], ["Nb", 0.7467, 0.3754, 0.7221], ["O", 0.2518, 0.2991, 0.8454], ["O", 0.9685, 0.5322, 0.8], ["O", 0.5108, 0.2059, 0.8991], ["O", 0.4812, 0.3436, 0.834], ["O", 0.3938, 0.7433, 0.9591], ["O", 0.4298, 0.4601, 0.9569], ["O", 0.5727, 0.9373, 0.8506], ["O", 0.1736, 0.8755, 0.9591], ["O", 0.0972, 0.9555, 0.7413], ["O", 0.1401, 0.3106, 0.9601], ["O", 0.7845, 0.4775, 0.8486], ["O", 0.0506, 0.0536, 0.7965], ["Ti", 0.5669, 0.7755, 0.8685], ["O", 0.6877, 0.8602, 0.9562], ["O", 0.7292, 0.2161, 0.8674], ["O", 0.3846, 0.15, 0.6841], ["O", 0.2879, 0.7481, 0.7311], ["O", 0.9617, 0.1279, 0.8481], ["Ti", 0.9349, 0.9716, 0.8288], ["O", 0.762, 0.6417, 0.7992], ["Ti", 0.5232, 0.8192, 0.9295], ["Ti", 0.8526, 0.9289, 0.9271], ["O", 0.964, 0.8644, 0.9099], ["O", 0.4293, 0.7095, 0.8954], ["O", 0.7153, 0.348, 0.6812], ["O", 0.2813, 0.2817, 0.7365], ["O", 0.4368, 0.1042, 0.8477], ["Ti", 0.4096, 0.4783, 0.8271], ["O", 0.6864, 0.4979, 0.7322], ["O", 0.6953, 0.835, 0.8987], ["O", 0.7864, 0.1208, 0.7902], ["O", 0.7042, 0.742, 0.7475], ["Ti", 0.6346, 0.9727, 0.8094], ["O", 0.8516, 0.6582, 0.9587], ["O", 0.0028, 0.1538, 0.7448], ["O", 0.7898, 0.6732, 0.6842], ["Nb", 0.3925, 0.2424, 0.8736], ["Ti", 0.4064, 0.8712, 0.7663], ["Ti", 0.0941, 0.3081, 0.8396], ["O", 0.7076, 0.3695, 0.9569], ["Ti", 0.5583, 0.0883, 0.8796], ["O", 0.8852, 0.3515, 0.7445], ["Ti", 0.7889, 0.498, 0.8082], ["Ti", 0.1354, 0.573, 0.7125], ["O", 0.1687, 0.4468, 0.7312], ["Ti", 0.453, 0.0725, 0.7088], ["Nb", 0.871, 0.5167, 0.9399]]}, "definitions": "The barrier for holes is the channel's valence edge less the insulator's, and that for electrons is the insulator's conduction edge less the channel's. By our own rule, the glass's valence edge passes over one filled level for every 20 anions, which in oxides usually puts it 0.2 to 0.7 eV under the highest, and with nitrogen can put it further. Its conduction edge passes over up to as many empty levels that are spread over fewer than ten atoms.", "run_times": ["r²SCAN and HSE06 on the channel's crystal (4 atoms): 11 s on 16 vCPUs (Intel Xeon).", "melt, quench and vibrations of the glass with PET-MAD, 6 runs (93 atoms): 1,350 to 1,424 s each on 4 vCPUs (AMD EPYC).", "r²SCAN relaxation of the glass in the DFT code, 6 runs (93 atoms): 85 to 488 s each on 16 vCPUs (AMD EPYC, Intel Xeon).", "levels of the glass in the DFT code, once with HSE06 and twice with dielectric-dependent PBE0, 6 runs (93 atoms): 209 to 400 s each on 16 vCPUs (AMD EPYC, Intel Xeon).", "melt and quench of the insulator on the channel with PET-MAD, 10 runs (270 atoms): 705 to 1,493 s each on 16 vCPUs (AMD EPYC, Intel Xeon).", "r²SCAN relaxation of the stack in the DFT code, 10 runs (360 atoms): 375 to 621 s each on 16 vCPUs (AMD EPYC, Intel Xeon)."]}